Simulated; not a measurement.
{"material": "CuAu(101) on Mg-ended KMgF₃(001) (cubic perovskite structure)", "family": "metal films on oxides and halides", "design": {"metal": "CuAu(101)", "substrate": "KMgF3(001):Mg"}, "interface": "CuAu(101) on Mg-ended KMgF₃(001) (cubic perovskite structure)", "metal_structure": "L1₀", "model": "A clean film on a clean face, at 0 K. It is strained to a common cell with at least six of its atoms to a layer, and never to a smaller one or a multiple of that, even where the two lattices match, so it usually meets the face at many different sites. The work of adhesion is the work to part them, or twice the metal's surface energy if that is less. The contact angle follows from it by the Young–Dupré equation.", "method": "r²SCAN+rVV10 with PAW at 450 eV, in the DFT code. The learned potential PET-MAD searched for the face's reconstruction and the film's placing, and DFT relaxed the lowest that it found, with the ceramic's lower half held and the film's outer layers rigid. There is no dipole correction. Each material's crystal and surface energy, and an insulator's band edges, were calculated once beforehand, and aren't among this design's timed runs.", "check_against_measurements": {"summary": "The work of adhesion was compared with published wetting, mostly read at second hand (Harding 1970, Ogino 1973, Li 1992, Gladkikh 2015, and others). Nearly all is of liquid drops, whose works were divided by 0.78, the median ratio of the liquids' measured tensions to the calculated surface energies. On 46 pairs, changes were 0.73 J/m² off, against 0.84 for predicting none, but changes of substrate alone were no better than predicting none, and Fe, Co and Ni on silica came out about 1 J/m² too low. So the least change is supported only for a change of metal. A single contact angle, fitted to all pairs, does better, at 0.60. Pairs that reacted in the laboratory were left out, though some are allowed here, such as Ti on MgO. The angle was not scored, and the height and the barrier are unchecked. Three pairs that were found later, on Y₂O₃ and BaTiO₃, were missed by 0.4 to 0.6 J/m², and leave those figures nearly as they are. Only 16 of the listed crystals were compared, so the rest are unchecked, as are films of Sb, Bi and compounds.", "properties": {"work of adhesion": {"bar": "missed, with an error in a change of 0.73 J/m² where at most 0.45 was allowed, and 73% of signs right where 80% were needed", "least_change_taken_as_resolved": "0.8 J/m²"}}, "failed": {"a work of adhesion's change between two substrates": "an error in a change of 0.68 J/m², against a bar of 0.45 and 0.60 for predicting no change"}}, "warnings": ["This face's ending names its highest atoms, or an ionic crystal's highest cation, which needn't make up its whole outer plane.", "The film is perfectly ordered, and none of its elements is let gather at a face. Its contact angle is only formal."], "work_of_adhesion_J_per_m2": 0.52, "work_to_part_J_per_m2": 0.52, "work_to_part_before_sides_relax_J_per_m2": 0.61, "work_to_part_by_PET_MAD_J_per_m2": 0.25, "given_back_as_sides_relax_J_per_m2": {"film": 0.03, "ceramic": 0.05}, "contact_angle_degrees": 129, "metal_surface_energy_J_per_m2": 1.41, "ceramic_surface_energy_mean_of_both_faces_J_per_m2": 0.71, "first_layer_above_highest_ceramic_atom_angstrom": 2.48, "first_layer_to_nearest_ceramic_atom": {"Au–K": {"least_angstrom": 4.74, "mean_angstrom": 5.03, "film_atoms": 6, "film_atoms_near_the_least": 4, "near_means_within_angstrom": 0.35}, "Au–F": {"least_angstrom": 3.19, "mean_angstrom": 3.27, "film_atoms": 6, "film_atoms_near_the_least": 6, "near_means_within_angstrom": 0.35}, "Au–Mg": {"least_angstrom": 2.88, "mean_angstrom": 3.24, "film_atoms": 6, "film_atoms_near_the_least": 4, "near_means_within_angstrom": 0.35}, "Cu–K": {"least_angstrom": 4.95, "mean_angstrom": 4.97, "film_atoms": 6, "film_atoms_near_the_least": 6, "near_means_within_angstrom": 0.35}, "Cu–F": {"least_angstrom": 2.37, "mean_angstrom": 2.71, "film_atoms": 6, "film_atoms_near_the_least": 4, "near_means_within_angstrom": 0.35}, "Cu–Mg": {"least_angstrom": 3.2, "mean_angstrom": 3.23, "film_atoms": 6, "film_atoms_near_the_least": 6, "near_means_within_angstrom": 0.35}}, "in_the_top_angstrom_of_a_cell_of_the_bare_face": "2 F and 1 Mg", "area_angstrom2": 78.5, "film_principal_strains": [0.0294, -0.0153], "angle_as_laid_between_film_shortest_in_plane_bond_and_face_shortest_repeat_degrees": 14.0, "k_mesh": [5, 2, 1], "electron_barrier_with_HSE06_edges_eV": 4.84, "ceramic_HSE06_gap_on_its_mesh_eV": 9.72, "barrier_range_over_the_middle_atoms_eV": 0.22, "barrier_definition": "The bulk's HSE06 conduction edge, lined up on the electrostatic potential at the slab's middle atoms, less the slab's r²SCAN+rVV10 Fermi level. The range is the span of those atoms' line-ups. That span is between single sites of a thin, relaxed slab, and isn't the mean's error. In 173 test designs the innermost atoms alone moved the mean by at most about 0.25 eV.", "bulk_HSE06_and_r2SCAN_edges_seconds_on_16_CPUs": 21, "crystals": ["KMgF₃ is indexed in Pm-3m, with a = 3.962 Å, as DFT relaxed it. It started from the Crystallography Open Database's entry 9006966, which PET-MAD relaxed first.", "CuAu is indexed in P4/mmm, with a = 2.845 Å, c = 3.533 Å, as DFT relaxed it. It started from the Crystallography Open Database's entry 9004223, which PET-MAD relaxed first."], "structure_relaxed_by_PET_MAD": {"cell_angstrom": [[3.962, 3.962, 0.0], [-11.886, 7.924, 0.0], [0.0, 0.0, 30.385]], "elements": ["K", "K", "K", "K", "K", "F", "F", "F", "F", "F", "Mg", "Mg", "Mg", "Mg", "Mg", "F", "F", "F", "F", "F", "F", "F", "F", "F", "F", "K", "K", "K", "K", "K", "F", "F", "F", "F", "F", "Mg", "Mg", "Mg", "Mg", "Mg", "F", "F", "F", "F", "F", "F", "F", "F", "F", "F", "K", "K", "K", "K", "K", "F", "F", "F", "F", "F", "Mg", "Mg", "Mg", "Mg", "Mg", "F", "F", "F", "F", "F", "F", "F", "F", "F", "F", "Cu", "Cu", "Cu", "Cu", "Cu", "Cu", "Au", "Au", "Au", "Au", "Au", "Au", "Cu", "Cu", "Cu", "Cu", "Cu", "Cu", "Au", "Au", "Au", "Au", "Au", "Au", "Cu", "Cu", "Cu", "Cu", "Cu", "Cu", "Au", "Au", "Au", "Au", "Au", "Au", "Cu", "Cu", "Cu", "Cu", "Cu", "Cu", "Au", "Au", "Au", "Au", "Au", "Au"], "positions_angstrom": [[-7.924, 7.924, 5.567], [-3.962, 3.962, 5.567], [-3.962, 7.924, 5.567], [-11.886, 7.924, 5.567], [0.0, 3.962, 5.567], [-5.943, 9.905, 5.5], [-1.981, 5.943, 5.5], [-5.943, 5.943, 5.5], [1.981, 1.981, 5.5], [-1.981, 1.981, 5.5], [-5.943, 9.906, 7.466], [-1.981, 5.943, 7.466], [-5.943, 5.943, 7.466], [1.981, 1.981, 7.466], [-1.981, 1.981, 7.466], [-7.924, 9.905, 7.494], [-3.962, 5.943, 7.494], [-7.924, 5.943, 7.494], [0.0, 1.981, 7.494], [0.0, 5.943, 7.494], [-5.943, 7.924, 7.494], [-1.981, 3.962, 7.494], [-5.943, 3.962, 7.494], [-9.905, 7.924, 7.494], [1.981, 3.962, 7.494], [-7.924, 7.924, 9.465], [-3.962, 3.962, 9.465], [-3.962, 7.924, 9.465], [0.0, 0.0, 9.465], [0.0, 3.962, 9.465], [-5.943, 9.905, 9.465], [-1.981, 5.943, 9.465], [-5.943, 5.943, 9.465], [1.981, 1.981, 9.465], [-1.981, 1.981, 9.465], [-5.943, 9.897, 11.447], [-1.988, 5.941, 11.446], [-5.95, 5.942, 11.451], [1.97, 1.983, 11.455], [-1.979, 1.972, 11.455], [-7.934, 9.902, 11.494], [-3.972, 5.939, 11.466], [-7.927, 5.94, 11.453], [-0.005, 1.976, 11.449], [0.002, 5.936, 11.487], [-5.951, 7.918, 11.456], [-1.985, 3.951, 11.486], [-5.949, 3.962, 11.466], [-9.914, 7.924, 11.493], [1.976, 3.958, 11.454], [-7.93, 7.912, 13.461], [-3.976, 3.957, 13.467], [-3.968, 7.913, 13.473], [-0.0, -0.019, 13.454], [-0.015, 3.964, 13.46], [-5.906, 9.853, 13.44], [-2.011, 5.952, 13.428], [-5.979, 5.96, 13.47], [1.889, 2.047, 13.479], [-1.909, 1.9, 13.485], [-5.968, 9.902, 15.385], [-1.99, 5.927, 15.37], [-5.963, 5.935, 15.427], [1.984, 1.951, 15.431], [-1.998, 1.973, 15.438], [-7.938, 9.902, 15.345], [-3.97, 5.925, 15.464], [-7.959, 5.944, 15.569], [-0.003, 1.94, 15.734], [-0.01, 5.922, 15.374], [-5.991, 7.929, 15.56], [-1.978, 3.947, 15.378], [-5.958, 3.944, 15.458], [-9.927, 7.911, 15.347], [1.97, 3.937, 15.703], [-4.43, 10.3, 18.188], [-7.785, 13.634, 18.103], [-11.054, 16.949, 18.249], [-2.451, 12.278, 18.188], [-5.786, 15.631, 18.112], [-9.104, 18.899, 18.251], [-1.819, 9.663, 18.277], [-5.146, 12.993, 18.212], [-8.476, 16.319, 18.204], [0.156, 11.651, 18.2], [-3.137, 14.946, 18.188], [-10.463, 14.343, 18.259], [-3.121, 8.954, 20.454], [-6.411, 12.26, 20.43], [-9.685, 15.565, 20.461], [-1.116, 10.958, 20.454], [-4.421, 14.249, 20.43], [-7.727, 17.52, 20.463], [-3.765, 11.605, 20.429], [-7.054, 14.893, 20.384], [-10.375, 18.214, 20.472], [-1.786, 13.588, 20.429], [-9.032, 12.911, 20.398], [-12.34, 16.217, 20.468], [-5.075, 10.927, 22.669], [-8.377, 14.229, 22.669], [-11.679, 17.531, 22.669], [-3.094, 12.908, 22.669], [-6.396, 16.21, 22.669], [-9.698, 19.512, 22.669], [-2.434, 10.267, 22.669], [-5.736, 13.568, 22.669], [-9.037, 16.87, 22.669], [-0.453, 12.248, 22.669], [-3.754, 15.55, 22.669], [-11.018, 14.889, 22.669], [-3.776, 9.628, 24.885], [-7.078, 12.93, 24.885], [-10.38, 16.232, 24.885], [-1.795, 11.609, 24.885], [-5.097, 14.911, 24.885], [-8.399, 18.213, 24.885], [-4.436, 12.27, 24.885], [-7.738, 15.571, 24.885], [-11.04, 18.873, 24.885], [-2.456, 14.25, 24.885], [-9.719, 13.59, 24.885], [-13.021, 16.892, 24.885]]}, "structure_relaxed_by_DFT": {"cell_angstrom": [[3.962, 3.962, 0.0], [-11.886, 7.924, 0.0], [0.0, 0.0, 30.385]], "elements": ["K", "K", "K", "K", "K", "F", "F", "F", "F", "F", "Mg", "Mg", "Mg", "Mg", "Mg", "F", "F", "F", "F", "F", "F", "F", "F", "F", "F", "K", "K", "K", "K", "K", "F", "F", "F", "F", "F", "Mg", "Mg", "Mg", "Mg", "Mg", "F", "F", "F", "F", "F", "F", "F", "F", "F", "F", "K", "K", "K", "K", "K", "F", "F", "F", "F", "F", "Mg", "Mg", "Mg", "Mg", "Mg", "F", "F", "F", "F", "F", "F", "F", "F", "F", "F", "Cu", "Cu", "Cu", "Cu", "Cu", "Cu", "Au", "Au", "Au", "Au", "Au", "Au", "Cu", "Cu", "Cu", "Cu", "Cu", "Cu", "Au", "Au", "Au", "Au", "Au", "Au", "Cu", "Cu", "Cu", "Cu", "Cu", "Cu", "Au", "Au", "Au", "Au", "Au", "Au", "Cu", "Cu", "Cu", "Cu", "Cu", "Cu", "Au", "Au", "Au", "Au", "Au", "Au"], "positions_angstrom": [[-7.924, 7.924, 5.567], [-3.962, 3.962, 5.567], [-3.962, 7.924, 5.567], [-11.886, 7.924, 5.567], [0.0, 3.962, 5.567], [-5.943, 9.905, 5.5], [-1.981, 5.943, 5.5], [-5.943, 5.943, 5.5], [1.981, 1.981, 5.5], [-1.981, 1.981, 5.5], [-5.943, 9.906, 7.466], [-1.981, 5.943, 7.466], [-5.943, 5.943, 7.466], [1.981, 1.981, 7.466], [-1.981, 1.981, 7.466], [-7.924, 9.905, 7.494], [-3.962, 5.943, 7.494], [-7.924, 5.943, 7.494], [0.0, 1.981, 7.494], [0.0, 5.943, 7.494], [-5.943, 7.924, 7.494], [-1.981, 3.962, 7.494], [-5.943, 3.962, 7.494], [-9.905, 7.924, 7.494], [1.981, 3.962, 7.494], [-7.924, 7.924, 9.465], [-3.962, 3.962, 9.465], [-3.962, 7.924, 9.465], [0.0, 0.0, 9.465], [0.0, 3.962, 9.465], [-5.943, 9.905, 9.465], [-1.981, 5.943, 9.465], [-5.943, 5.943, 9.465], [1.981, 1.981, 9.465], [-1.981, 1.981, 9.465], [-5.94, 9.897, 11.442], [-1.985, 5.942, 11.438], [-5.948, 5.943, 11.448], [1.972, 1.985, 11.453], [-1.976, 1.971, 11.453], [-7.932, 9.903, 11.492], [-3.969, 5.94, 11.461], [-7.924, 5.942, 11.449], [-0.002, 1.977, 11.446], [0.006, 5.937, 11.483], [-5.947, 7.919, 11.448], [-1.98, 3.951, 11.482], [-5.945, 3.964, 11.462], [-9.91, 7.926, 11.492], [1.98, 3.959, 11.447], [-7.922, 7.91, 13.461], [-3.974, 3.964, 13.466], [-3.963, 7.914, 13.481], [0.005, -0.017, 13.453], [-0.015, 3.968, 13.456], [-5.899, 9.849, 13.42], [-2.002, 5.953, 13.403], [-5.976, 5.968, 13.46], [1.888, 2.061, 13.466], [-1.897, 1.888, 13.475], [-5.964, 9.91, 15.36], [-1.979, 5.928, 15.341], [-5.951, 5.936, 15.426], [1.998, 1.948, 15.418], [-1.998, 1.982, 15.431], [-7.93, 9.906, 15.313], [-3.956, 5.925, 15.426], [-7.956, 5.962, 15.544], [0.006, 1.943, 15.723], [-0.002, 5.922, 15.339], [-5.984, 7.939, 15.549], [-1.968, 3.95, 15.34], [-5.942, 3.942, 15.422], [-9.918, 7.915, 15.312], [1.989, 3.937, 15.716], [-4.398, 10.272, 18.174], [-7.759, 13.611, 18.079], [-11.041, 16.905, 18.228], [-2.425, 12.246, 18.169], [-5.758, 15.612, 18.085], [-9.06, 18.886, 18.234], [-1.799, 9.642, 18.293], [-5.129, 12.975, 18.222], [-8.456, 16.301, 18.209], [0.185, 11.621, 18.213], [-3.118, 14.927, 18.203], [-10.429, 14.312, 18.279], [-3.089, 8.918, 20.454], [-6.372, 12.226, 20.437], [-9.639, 15.532, 20.465], [-1.077, 10.931, 20.454], [-4.383, 14.215, 20.437], [-7.69, 17.48, 20.465], [-3.738, 11.579, 20.402], [-7.021, 14.863, 20.352], [-10.345, 18.184, 20.441], [-1.76, 13.562, 20.403], [-9.0, 12.881, 20.37], [-12.311, 16.189, 20.442], [-5.105, 10.958, 22.62], [-8.406, 14.26, 22.62], [-11.708, 17.562, 22.62], [-3.124, 12.94, 22.62], [-6.426, 16.241, 22.62], [-9.727, 19.543, 22.62], [-2.463, 10.298, 22.62], [-5.765, 13.6, 22.62], [-9.067, 16.902, 22.62], [-0.482, 12.279, 22.62], [-3.784, 15.581, 22.62], [-11.048, 14.921, 22.62], [-3.806, 9.659, 24.836], [-7.108, 12.961, 24.836], [-10.409, 16.263, 24.836], [-1.825, 11.64, 24.836], [-5.126, 14.942, 24.836], [-8.428, 18.244, 24.836], [-4.466, 12.301, 24.836], [-7.768, 15.603, 24.836], [-11.07, 18.904, 24.836], [-2.485, 14.282, 24.836], [-9.749, 13.622, 24.836], [-13.051, 16.923, 24.836]]}, "notes_on_the_results": {"warnings": ["The ceramic's top, from which the height is taken, is at its highest F, and 0.25 Å above the bare face's. Of the atoms in its outer 1 Å, 2 of 10 F have risen by 0.24 to 0.25 Å and 4 of 10 F have sunk by 0.13 to 0.16 Å. The rest have kept their heights within 0.1 Å."]}, "run_times": ["search of a film's placings with PET-MAD (123 atoms): 109 s on 16 vCPUs (AMD EPYC).", "r²SCAN+rVV10 relaxation of a slab, 5 runs (48 to 123 atoms): 123 to 319 s each on 16 vCPUs (AMD EPYC, Intel Xeon).", "r²SCAN+rVV10 levels of a slab (123 atoms): 276 s on 16 vCPUs (AMD EPYC)."]}